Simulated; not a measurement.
{"formula": "IrGa", "space_group": "P2_13", "property": "optical response and colour of a metal", "method": {"name": "r²SCAN", "program": "dft", "known_error": "In our tests on 21 metals, its reflectance near 633 nm missed the measured one by 4 percentage points in the median, but by 19 to 28 in copper, TiN and AuAl₂, and in an earlier test by 38 in VN."}, "notes": ["The spectrum is that of independent particles, without local fields or spin–orbit coupling. The free electrons' damping isn't calculated, but taken as 0.1 eV. The transitions between bands are smeared by 0.1 eV, and their lifetimes, which would smooth peaks and dips, are left out.", "A reflectance is a flat surface's at normal incidence, and the colour is that of its mirror reflection in daylight. They and ε are means over polarisations. The film is free-standing and has that mean ε, and the sunlight is AM1.5G. The sphere is far smaller than the wavelength, and a value for a range is a mean over photon energy. The dip is the lowest clear local minimum from 390 to 750 nm, and its place is only rough.", "The lowest plasmon is taken as the first energy at which ε₁ rises through zero with an ε₂ under 2, or under 5 if that zero is sharp. The strongest peak of energy loss can lie far higher. Over 8 eV ε₁ often grazes zero, so the plasmon can be many eV wide, and another zero could have counted. Its energy hasn't been tested against measurement."], "caution": "The crystal's structure or ground state is in some doubt; see the notes after the results.", "values": {"unscreened_plasma_energy_of_free_electrons_eV": 2.15, "lowest_plasmon_eV": 19.2, "interband_onset_eV": null, "reflectance_percent": {"450 nm": 43, "550 nm": 48, "633 nm": 51, "650 nm": 52}, "permittivity_at_633_nm": {"ε1": 4.1, "ε2": 21}, "dip_in_reflectance": {"wavelength_nm": 420, "reflectance_percent": 40}, "interband_ε2": {"0.5 eV": 34, "0.75 eV": 27, "1 eV": 16, "1.25 eV": 16, "1.5 eV": 24, "2 eV": 20, "3 eV": 12, "5 eV": 8.8}, "colour_CIELAB": {"L*": 75, "a*": -1, "b*": 6, "C*": 6}, "sunlight_absorbed_by_an_opaque_piece_percent": 49, "daylight_through_a_10_nm_film_percent": 24, "absorption_of_a_small_sphere_in_water_um2_per_um3": {"400 to 700 nm": 14, "700 to 1350 nm": 4.4}, "mean_interband_ε2_from_800_to_2500_nm": 21}, "structure": {"cell": {"a": 4.86}, "sites": [["Ir", "4a", 0.361, 0.361, 0.361], ["Ga", "4a", 0.6579, 0.6579, 0.6579]], "relaxed_in": "r²SCAN", "starting_structure": "a calculated one from the Alexandria database"}, "ground_state": {"method": "r²SCAN", "program": "dft", "energy_above_hull_meV_per_atom": 20, "magnetic_order": "none"}, "notes_on_the_results": {"notes": ["The mean ε₁ first rises through zero at 0.92 eV, but with an ε₂ of 19 that is too damped to count as a plasmon. The lowest zero that is sharp, or has little loss, is the plasmon at 19.20 eV.", "Up to 8 eV, the mean ε₂ of the transitions between bands has a local peak of 30 at 1.7 eV. It is already over 1 at 0.3 eV, the lowest energy that is looked at, so no onset is given. A clear window, in which it stays under 1 just above the plasmon, is looked for only where the plasmon lies under 5 eV.", "The absorption of a small sphere of it in water has no strong, clear peak between 0.5 and 5 eV, but rises to 37 μm² per μm³ by 5 eV. The sphere's plasmon needs ε₁ near −3.5 and a small ε₂.", "The remaining notes are on the crystal's structure and ground state.", "The crystal lies 20 meV per atom above another structure of this formula, one built by analogy with a form of ZrIr, in space group C2/m.", "Another structure of this formula, a measured one (COD 1523837) in space group Pm-3m, lies 9 meV per atom below the crystal.", "Spin–orbit coupling takes the ground state's density of states at the Fermi level from 0.32 to 0.44 per eV per atom."]}, "run_times": {"this_property": ["r²SCAN single point with independent-particle optics (8 atoms, 500 k-points, 117 bands, k·p interpolation between the k-points): 41 s on 4 vCPUs (Intel Xeon)."]}}